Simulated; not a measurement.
{"formula": "Cd2SnO4", "space_group": "Pbam", "property": "relaxed structure and ground state", "method": {"name": "r²SCAN0", "program": "dft", "in_general": "The crystal is relaxed with density functional theory in a plane-wave PAW code, using r²SCAN0, a hybrid of r²SCAN with a quarter of exact exchange, with spin. DFT starts from a learned potential's guess (PET-MAD or PET-OMat) where that lies near the starting structure, and from the starting structure too where the guess goes far. A few collinear magnetic orders are tried wherever a moment survives, and the relaxation keeps the starting symmetry unless such an order lowers it. All this is at 0 K, for perfectly ordered crystals, without zero-point energy, spin–orbit coupling, a Hubbard U or long-range dispersion forces. Here r²SCAN relaxes each crystal first and searches its magnetic orders. r²SCAN0 then relaxes it again on a coarser k-mesh, and its energy is corrected to the usual mesh by the change that r²SCAN shows between the two. In HSE06, where we tested it, that leaves an error of about 2 meV per atom in an insulator, and up to 20 in a metal. Where both functionals give a crystal no moments and a gap of over 0.15 eV, and r²SCAN shows that the coarser mesh displaces its structure, that is corrected in the same way.", "caveats": ["Here k is in the reciprocal axes of the conventional cell. r²SCAN0 is meant for wide gaps. In our tests, those that it put under 5 eV were 0.8 eV too wide on average."]}, "structure": {"cell": {"a": 5.542, "b": 9.869, "c": 3.174}, "sites": [["Cd", "4g", 0.0592, 0.3231, 0], ["Sn", "2b", 0, 0, 0.5], ["O", "4g", 0.2329, 0.0417, 0], ["O", "4h", 0.1371, 0.8092, 0.5]], "relaxed_in": "r²SCAN0", "starting_structure": "a measured one from the Crystallography Open Database", "before_relaxation": {"space_group": "Pbam", "cell": {"a": 5.546, "b": 9.888, "c": 3.193}, "sites": [["Cd", "4g", 0.058, 0.32, 0], ["Sn", "2b", 0, 0, 0.5], ["O", "4g", 0.21, 0.05, 0], ["O", "4h", 0.13, 0.81, 0.5]]}}, "values": {"volume_Å3_per_atom": 12.4, "density_g_per_cm3": 7.8, "formation_energy_eV_per_atom": -1.533, "band_gap_eV": 3.28, "least_direct_gap_eV": 3.32, "magnetic_order": "none"}, "measured": ["Measured at an unlisted temperature: a = 5.546 Å, b = 9.888 Å and c = 3.193 Å (Trömel, Zeitschrift für anorganische und allgemeine Chemie 371, 237, 1969; COD 1522049). The relaxed volume is 0.9% smaller. In the measured cell, the relaxed fractional coordinates put every atom within 0.16 Å of its measured place."], "notes_on_the_results": {"notes": ["Relaxed Cd₂SnO₄: space group Pbam, 14 atoms in the primitive cell, 12.40 Å³ per atom, 7.80 g/cm³", "Neighbours: Cd has 7 O (6 at 2.25 to 2.45 and 1 at 2.94 Å) and 4 Cd (2 at 3.12 and 2 at 3.17 Å). Sn has 6 O (2 at 2.03 and 4 at 2.09 Å) [SnO₆ octahedron, angles 81 to 99°]. O1 has 2 Sn at 2.09 Å and 3 Cd (1 at 2.25, 1 at 2.45 and 1 at 2.94 Å). O2 has 1 Sn at 2.03 Å and 4 Cd (2 at 2.32 and 2 at 2.33 Å). The shortest Sn–Sn distance is 3.17 Å and Cd–Sn 3.40 Å.", "DFT ends in this structure both from the starting structure and from a learned potential's guess. Those two relaxations were in r²SCAN, from whose result r²SCAN0 went on.", "Formation energy: −1.533 eV per atom, from hcp Cd (space group P6_3/mmc), grey Sn (space group Fd-3m) and O₂ molecules.", "Magnetism: no moments.", "r²SCAN had relaxed the crystal to 12.68 Å³ per atom.", "Band gap (r²SCAN0): 3.28 eV, indirect, from the zone-boundary point k = (0, 0, 0.5) to Γ. The least direct gap is 3.32 eV, at Γ. On this structure r²SCAN's gap is 1.26 eV, and direct. Here k is in the reciprocal axes of the conventional cell. r²SCAN0 is meant for wide gaps. In our tests, those that it put under 5 eV were 0.8 eV too wide on average."]}, "run_times": {"this_calculation": ["r²SCAN single point (14 atoms, 60 k-points, spin-polarised): 15 s on 16 vCPUs (Intel Xeon).", "r²SCAN single point, 4 runs (14 atoms): from 8 s (60 k-points, spin-polarised) to 39 s (240 k-points) on 4 vCPUs, summing to 68 s.", "r²SCAN relaxation (14 atoms, 60 k-points, 5 steps): 4 s on 16 vCPUs (AMD EPYC).", "r²SCAN relaxation (14 atoms, 36 k-points, 6 steps): 10 s on 4 vCPUs (AMD EPYC 9R14).", "r²SCAN0 relaxation (14 atoms, 30 k-points, 5 steps): 23 s on 16 vCPUs (AMD EPYC).", "r²SCAN single point with band energies (14 atoms, 60 k-points, bands at 96 k-points): 6 s on 16 vCPUs (AMD EPYC).", "r²SCAN single point with band energies (14 atoms, 60 k-points, bands at 11 k-points): 14 s on 4 vCPUs (AMD EPYC).", "r²SCAN0 single point with band energies (14 atoms, 135 k-points, bands at 1 k-point): 39 s on 16 vCPUs (AMD EPYC).", "Together these used 29 vCPU-minutes."]}}